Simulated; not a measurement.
{"formula": "YAu2Si", "space_group": "Cmcm", "property": "Mössbauer parameters", "of": {"nucleus": "197Au"}, "method": {"name": "r²SCAN", "program": "dft", "known_error": "Those of linear gold(I) were 11 to 38% too small, and those of square-planar gold(III) up to 1.9 mm/s off, most of all where the measured one is near zero."}, "notes": ["Spin–orbit coupling is left out, which can move the gradients at and beside Au. In our tests it moved some heavy elements' by next to nothing, and Bi's in Bi₂Se₃ by over half.", "Where the asymmetry is near 1, the signs and Vzz's axis say little.", "The line was fitted to shifts from −1.47 to +2.45 mm/s, so one outside that range may be further off."], "caution": "The crystal's structure or ground state is in some doubt; see the notes after the results.", "values": {"sites": {"Au": {"isomer_shift_mm_per_s": null, "quadrupole_splitting_mm_per_s": -1.12, "Vzz_1e21_V_per_m2": -9.31, "asymmetry": 0.94, "Vzz_axis": "at 57° to its shortest bond (to Si)"}}}, "structure": {"cell": {"a": 4.152, "b": 10.369, "c": 7.067}, "sites": [["Y", "4c", 0, 0.0665, 0.25], ["Au", "8f", 0, 0.3644, 0.0498], ["Si", "4c", 0, 0.7804, 0.25]], "relaxed_in": "r²SCAN", "starting_structure": "a calculated one from the Alexandria database"}, "ground_state": {"method": "r²SCAN", "program": "dft", "energy_above_hull_meV_per_atom": 45, "magnetic_order": "none"}, "notes_on_the_results": {"notes": ["The parameters are for atoms at rest. Velocities are for the γ ray of 77.3 keV. The splitting has the sign of eQVzz, for the ground level's tabulated quadrupole moment Q of +547 mb (Stone, IAEA, INDC(NDS)-0833, 2021).", "At Au the isomer shift comes out as +2.95 mm/s.", "By Löwdin's projections in the DFT code, Au's d orbitals hold 9.58 electrons, and dxy + dx²−y² − (dxz + dyz)/2 − dz² is +0.02, with z along the axis of Vzz. These counts move charge from anions to cations, so they compare only between sites with like neighbours, and to about 0.03 electron. A positive imbalance makes Vzz more positive, but uneven p orbitals, which aren't counted, often outweigh it.", "The isomer shift is against a source in Pt, from the density at the nucleus by a straight line that is fitted to the measured shifts of 12 sites. It misses those by nearly a fifth of their range, so the shift isn't given as a value.", "The remaining notes are on the crystal's structure and ground state.", "The crystal lies 45 meV per atom above another structure of this formula, one built by analogy with a form of RbAu₂Si, in space group Pnma."]}, "run_times": {"this_property": ["r²SCAN single point with electric field gradients (8 atoms, 2,700 k-points): 3.6 min on 4 vCPUs (Intel Xeon).", "r²SCAN single point with electric field gradients on a coarser k-mesh as a check (8 atoms, 1,344 k-points): 2.4 min on 4 vCPUs (Intel Xeon).", "r²SCAN single point (8 atoms, 576 k-points): 25 s on 4 vCPUs (AMD EPYC).", "Together these used 26 vCPU-minutes."]}}